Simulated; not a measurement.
{"formula": "CaYAgSn", "space_group": "F-43m", "property": "orbital make-up of the electronic states", "method": {"name": "r²SCAN, with Löwdin's projections of the states", "program": "our DFT code", "known_error": "In our tests on 61 crystals, our DFT code and VASP agreed within 0.05 eV on a centre and 1 point on a share nine times in ten, but another choice of orbitals often changes a share by 10 to 60% of itself, and typically moves a centre by 0.1 eV, or by 0.3 for an early metal's d and 0.7 for a metal's p."}, "notes": ["Our DFT code projects the states on free atoms' orbitals, made orthogonal by Löwdin's method, and our own script averages over energy, so counts and shares are approximate.", "A shell's centre is the mean energy of the middle 80% of its filled states, over all its element's atoms, and its marks are the means around their 10% and 90% points. Its count includes its share of the bonds, so a formally empty shell has one too.", "Energies are from the Fermi level, and states are counted down to −12 eV, or −17 for Y 4d, Sn 5s and Sn 5p. A shell may have gaps between its marks, so its centre is a mean and needn't be a level. Weight in a distant band can pull a mark far out, and the centre too.", "Densities of states are of both spins, and are converged to about 5%, except beside narrow peaks and in dips. Those at the Fermi level are averaged over about 0.1 eV, so beside a steep edge they take in its tail.", "The rest of the states lies in shells that aren't named, such as most elements' outer s, or in no orbital, as between the atoms. Most metals' empty p shells aren't projected on, so their neighbours' counts and shares take in part of that weight.", "The empty d shell of Ca is projected on for the shares, and not for the counts.", "The d shells of Ca and Y are wide enough to take in part of the neighbours' states, so their weight in the filled states and at the Fermi level can be too high.", "These states are calculated without spin–orbit coupling, which would split Sn 5p."], "structure": {"cell": {"a": 7.434}, "sites": [["Ca", "4a", 0, 0, 0], ["Y", "4b", 0.5, 0.5, 0.5], ["Ag", "4c", 0.25, 0.25, 0.25], ["Sn", "4d", 0.75, 0.75, 0.75]], "relaxed_in": "r²SCAN", "starting_structure": "a calculated one from the Alexandria database"}, "values": {"filled_shells": {"Y 4d": {"electrons_per_atom": 2.2, "centre_eV": -2.37, "lower_mark_eV": -6.0, "upper_mark_eV": -0.6}, "Ag 4d": {"electrons_per_atom": 9.8, "centre_eV": -5.29, "lower_mark_eV": -5.4, "upper_mark_eV": -5.0}, "Sn 5s": {"electrons_per_atom": 1.5, "centre_eV": -7.86, "lower_mark_eV": -8.4, "upper_mark_eV": -5.2}, "Sn 5p": {"electrons_per_atom": 3.6, "centre_eV": -2.41, "lower_mark_eV": -4.5, "upper_mark_eV": -1.3}}, "states_at_the_fermi_level_per_eV_per_atom": 0.39, "mean_states_per_eV_per_atom_in_ranges_from_the_fermi_level": {"−1.5 to 0 eV": 0.3, "−0.3 to 0 eV": 0.23, "0 to 0.3 eV": 0.58, "0 to 1.5 eV": 0.9}, "shares_at_the_fermi_level_percent": {"Y 4d": 48, "Ca 3d": 24, "Sn 5p": 7, "Sn 5s": 2, "Ag 4d": 1, "the rest": 17}, "states_at_the_fermi_level_per_eV_per_atom_of_its_element": {"Ca 3d": 0.37, "Y 4d": 0.76, "Ag 4d": 0.022, "Sn 5s": 0.033, "Sn 5p": 0.11}}, "ground_state": {"method": "r²SCAN", "program": "our DFT code", "energy_above_hull_meV_per_atom": 50, "magnetic_order": "none"}, "notes_on_the_results": {"notes": ["Within 1.5 eV of the Fermi level the density of states, per eV and atom and averaged over about 0.1 eV, is highest (1.39) at +0.95 eV. Within 1.5 eV of the Fermi level it is lowest (0.17) at −0.35 eV."]}, "run_times": {"this_property": ["Our DFT code, r²SCAN single point with density of states, 2 runs (4 atoms, 8×8×8 k-mesh, 15×15×15 k-mesh for the density of states): 21 s each on 4 vCPUs (AMD EPYC).", "Of these, the runs added for the analysis of the shells (methods run: r²SCAN) used 84 vCPU-seconds.", "Of these, the runs added for the analysis of the Fermi level (methods run: r²SCAN) used 84 vCPU-seconds.", "A calculation may also rest on runs that weren't added for it."]}}